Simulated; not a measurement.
{"formula": "KBaPdF6", "space_group": "Cm", "property": "magnetic ground state among collinear orders", "method": {"name": "r²SCAN", "program": "dft", "known_error": "On insulators without a U in our tests, it told rightly whether a magnet has a net moment or is an antiferromagnet in 124 of 135, missed measured ordered moments by 0.4 μB on average, and gave an order to 9 of 22 that really have none. Its competing phases and elements may have used any of our builds. Put on one zero, their energies agreed within 0.13 meV per atom in nine of ten, but about one magnetic run in fifty ended in another state."}, "notes": ["The moments are spins alone, and a site's is that within a sphere whose radius is about 0.4 of its atom's shortest bond.", "A label such as F1 counts that element's sites, in the structure's order."], "caution": "Some of these results are doubtful; see the notes after them.", "values": {"magnetic_order": "antiferromagnetic", "kind_of_order_is_decided_in_this_method": true, "net_moment_μB_per_formula_unit": 0.0, "site_moments_μB": {"Pd": [0.6, -0.6], "F1": [0.11, -0.11], "F2": [0.13, -0.13]}, "list_of_orders": [{"order": "the ground state's order (spins opposed in all of the Pd–Pd pairs at 4.52 Å, none at 5.66 Å and all at 5.92 Å)", "energy_meV_per_magnetic_atom": -1.5}, {"order": "spins opposed in none of the Pd–Pd pairs at 4.52 Å, none at 5.66 Å and all at 5.92 Å", "energy_meV_per_magnetic_atom": -1.5}, {"order": "spins opposed in all of the Pd–Pd pairs at 4.52 Å, all at 5.66 Å and half at 5.92 Å", "energy_meV_per_magnetic_atom": -0.9}, {"order": "spins opposed in none of the Pd–Pd pairs at 4.52 Å, all at 5.66 Å and half at 5.92 Å", "energy_meV_per_magnetic_atom": -0.9}, {"order": "parallel spins", "energy_meV_per_magnetic_atom": 0}]}, "structure": {"cell": {"a": 10.39, "b": 5.657, "c": 4.522, "beta": 90.24}, "sites": [["K", "2a", 0, 0, 0], ["Ba", "2a", 0.3383, 0, 0.4574], ["Pd", "2a", 0.6671, 0, 0.7391], ["F", "2a", 0.4805, 0, 0.9643], ["F", "2a", 0.8473, 0, 0.4971], ["F", "4b", 0.0882, 0.2503, 0.5003], ["F", "4b", 0.2479, 0.2441, 0.967]], "relaxed_in": "r²SCAN", "starting_structure": "a calculated one from the Alexandria database"}, "ground_state": {"method": "r²SCAN", "program": "dft", "energy_above_hull_meV_per_atom": 10}, "notes_on_the_results": {"notes": ["By their coarse meshes of k-points, the list's energies can be several meV off.", "The crystal's relaxation began in space group P1 with 9 atoms in the primitive cell, and ended within 0.03 Å of the higher symmetry of space group Cm.", "Spins are opposed in all of the Pd–Pd pairs at 4.52 Å and in none at 5.66 Å.", "This is the lowest state found from seven collinear starts. The list's distances and energies, per Pd, are from rougher runs with fewer k-points, on the structure relaxed from parallel spins. With the two compared states relaxed and with the full k-points, this state lies 1.6 meV per Pd below parallel spins. The list leaves out further states, from 0.0 up.", "Without a U, the gap in r²SCAN of a compound with moments on an open d shell can be several times too narrow."]}}